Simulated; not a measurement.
{"formula": "V5Mo4Zn", "space_group": "P4/mmm", "property": "optical response and colour of a metal", "method": {"name": "r²SCAN", "program": "dft", "known_error": "In our tests on 21 metals, its reflectance near 633 nm missed the measured one by 4 percentage points in the median, but by 19 to 28 in copper, TiN and AuAl₂, and in an earlier test by 38 in VN."}, "notes": ["The spectrum is that of independent particles, without local fields or spin–orbit coupling. The free electrons' damping isn't calculated, but taken as 0.1 eV. The transitions between bands are smeared by 0.1 eV, and their lifetimes, which would smooth peaks and dips, are left out.", "A reflectance is a flat surface's at normal incidence, and the colour is that of its mirror reflection in daylight. They and ε are means over polarisations. The film is free-standing and has that mean ε, and the sunlight is AM1.5G. The sphere is far smaller than the wavelength, and a value for a range is a mean over photon energy. The dip is the lowest clear local minimum from 390 to 750 nm, and its place is only rough.", "These are the figures of the magnetic order that is given, and can change much with that order. The plasma energy and colour can be far off if the moments are false.", "The lowest plasmon is taken as the first energy at which ε₁ rises through zero with an ε₂ under 2, or under 5 if that zero is sharp. The strongest peak of energy loss can lie far higher. Over 8 eV ε₁ often grazes zero, so the plasmon can be many eV wide, and another zero could have counted. Its energy hasn't been tested against measurement."], "caution": "The crystal's structure or ground state is in some doubt; see the notes after the results.", "structure": {"cell": {"a": 3.081, "c": 14.977}, "sites": [["V", "1a", 0, 0, 0], ["V", "2g", 0, 0, 0.203], ["V", "2g", 0, 0, 0.4], ["Mo", "2h", 0.5, 0.5, 0.1014], ["Mo", "2h", 0.5, 0.5, 0.3055], ["Zn", "1d", 0.5, 0.5, 0.5]], "relaxed_in": "r²SCAN", "starting_structure": "a calculated one from the Alexandria database"}, "values": {"unscreened_plasma_energy_of_free_electrons_eV": 4.59, "least_unscreened_plasma_energy_over_polarisations_eV": 2.78, "polarisation_of_plasmon_and_onset": "across c", "lowest_plasmon_eV": 11.83, "interband_onset_eV": null, "reflectance_percent": {"450 nm": 55, "550 nm": 58, "633 nm": 60, "650 nm": 61}, "permittivity_at_633_nm": {"ε1": -2.6, "ε2": 28}, "dip_in_reflectance": {"wavelength_nm": 410, "reflectance_percent": 55}, "interband_ε2": {"0.5 eV": 134, "0.75 eV": 78, "1 eV": 57, "1.25 eV": 44, "1.5 eV": 36, "2 eV": 27, "3 eV": 22, "5 eV": 14}, "plasmonic_quality_−ε1/ε2_at_633_nm": 0.09, "colour_CIELAB": {"L*": 81, "a*": 0, "b*": 3, "C*": 3}, "sunlight_absorbed_by_an_opaque_piece_percent": 35, "daylight_through_a_10_nm_film_percent": 16, "width_of_hyperbolic_range_eV": 0.0, "absorption_of_a_small_sphere_in_water_um2_per_um3": {"400 to 700 nm": 10, "700 to 1350 nm": 3.5}, "mean_interband_ε2_from_800_to_2500_nm": 64}, "ground_state": {"method": "r²SCAN", "program": "dft", "energy_above_hull_meV_per_atom": 34, "magnetic_order": "antiferromagnetic"}, "notes_on_the_results": {"notes": ["The free electrons' plasma energy is 4.59 eV (5.3 across c and 2.8 along c). The plasmon is given for light polarised across c, where the crystal conducts best. That polarisation's ε₁ first rises through zero at 2.29 eV, but with an ε₂ of 26 that is too damped to count as a plasmon. The lowest zero that is sharp, or has little loss, is the plasmon at 11.83 eV.", "Up to 8 eV, the mean ε₂ of the transitions between bands has a local peak of 5.2 at 7.4 eV. For light polarised across c, the ε₂ of the transitions between bands is already over 1 at 0.3 eV, the lowest energy that is looked at, so no onset is given. A clear window, in which it stays under 1 just above the plasmon, is looked for only where the plasmon lies under 5 eV.", "The absorption of a small sphere of it in water has no strong, clear peak between 0.5 and 5 eV, but rises to 32 μm² per μm³ by 5 eV. The sphere's plasmon needs ε₁ near −3.5 and a small ε₂.", "From 2.62 eV to 3.43 eV, ε₁ is negative for one polarisation and positive for another, and that is the widest of several such stretches. But to count as hyperbolic it has to be larger in size than ε₂ in both, and no such range is 0.05 eV wide. Within that stretch it comes nearest at 2.88 eV, where ε is −0.88 + 23i across c and 3.9 + 21i along c.", "The remaining notes are on the crystal's structure and ground state.", "DFT often gives a metal weak moments that the real one lacks, so this one's may not be real."]}, "run_times": {"this_property": ["r²SCAN single point with independent-particle optics (10 atoms, 676 k-points, 338-point k-mesh for the optics, 158 bands, k·p interpolation between the k-points, spin-polarised): 99 s on 16 vCPUs (AMD EPYC)."]}}